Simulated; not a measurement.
{"formula": "VCr2Ga", "space_group": "P4_2/mmc", "property": "band gap", "method": {"name": "HSE06, without phonons or spin–orbit coupling", "program": "dft", "known_error": "In our tests HSE06 closed several narrow gaps, of up to 0.3 eV, and an optical one of 0.75 eV. A zero can also be false where the real crystal has a lower symmetry."}, "notes": ["The remaining notes are on the crystal's structure and ground state.", "r²SCAN puts the magnetic metals Cr, Fe and Co too low in energy beside many of their compounds, so one that has been made can seem unstable, most of all where that element is among its competing phases.", "r²SCAN can give a metal moments that are too large, or that the real one lacks, and can choose the wrong order.", "r²SCAN's large moments on Cr made several metals' volumes over 5% too large in our tests."], "caution": "The crystal's structure or ground state is in some doubt; see the notes after the results.", "structure": {"cell": {"a": 4.806, "c": 4.676}, "sites": [["V", "2e", 0, 0, 0.25], ["Cr", "4k", 0.2507, 0.5, 0.5], ["Ga", "2c", 0, 0.5, 0]], "relaxed_in": "r²SCAN", "starting_structure": "a calculated one from the Open Quantum Materials Database"}, "values": {"band_gap_eV": 0.0}, "ground_state": {"method": "r²SCAN", "program": "dft", "energy_above_hull_meV_per_atom": 98, "band_gap_eV": 0.0, "magnetic_order": "ferrimagnetic", "kind_of_order_is_decided_in_this_method": false}, "notes_on_the_results": {"notes": ["Neither spin has a gap at the Fermi level in HSE06.", "The remaining notes are on the crystal's structure and ground state.", "Another structure of this formula, one built by analogy with a form of Mn₂VGa, in space group Fm-3m, lies 82 meV per atom below the crystal.", "The magnetic order is undecided, since the lowest states are too close to rank with confidence.", "In its magnetic order, a distortion strains the crystal by up to 0.4% and shifts atoms by up to 0.05 Å, which is averaged out in the structure that is given."]}, "run_times": {"this_property": ["HSE06 single point with band energies (8 atoms, 128 k-points, bands at 11 k-points, spin-polarised): 11 min on 16 vCPUs (AMD EPYC).", "HSE06 single point (8 atoms, 128 k-points, spin-polarised): 2.9 min on 16 vCPUs (AMD EPYC).", "Together these used 3.7 vCPU-hours."]}}